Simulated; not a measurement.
{"formula": "Nb3Sn", "space_group": "Pm-3n", "property": "relaxed structure and ground state", "method": {"name": "r²SCAN", "program": "VASP 6.6.1", "in_general": "The crystal is relaxed with density functional theory in VASP, a plane-wave PAW code, using r²SCAN, a meta-GGA functional, with spin. DFT starts from a learned potential's guess (PET-MAD or PET-OMat) where that lies near the starting structure, and from the starting structure too where the guess goes far. A few collinear magnetic orders are tried wherever a moment survives, and the relaxation keeps the starting symmetry unless such an order lowers it. All this is at 0 K, for perfectly ordered crystals, without zero-point energy, spin–orbit coupling, a Hubbard U or long-range dispersion forces. VASP gives the energies, forces and stresses, and our own optimiser moves the atoms and the cell, with the stress corrected for the finite cutoff.", "caveats": ["Grey tin, the reference for Sn, really lies about 0.02 eV per atom below white tin, the metal (Mehl et al., arXiv:2010.07168), and r²SCAN makes that 0.13. So a metal's formation energy can be about 0.1 eV too high for each Sn atom, as our fit to measured intermetallics also finds, with a wide scatter. That changes its energy above competing phases only as far as elemental Sn is one of those competing phases."]}, "notes": ["Grey tin, the reference for Sn, really lies about 0.02 eV per atom below white tin, the metal (Mehl et al., arXiv:2010.07168), and r²SCAN makes that 0.13. So a metal's formation energy can be about 0.1 eV too high for each Sn atom, as our fit to measured intermetallics also finds, with a wide scatter. That changes its energy above competing phases only as far as elemental Sn is one of those competing phases."], "caution": "Some of these results are doubtful; see the notes after them.", "structure": {"cell": {"a": 5.304}, "sites": [["Nb", "6c", 0.25, 0, 0.5], ["Sn", "2a", 0, 0, 0]], "relaxed_in": "r²SCAN", "starting_structure": "a measured one from the Crystallography Open Database", "before_relaxation": {"space_group": "Pm-3n", "cell": {"a": 5.289}, "sites": [["Nb", "6c", 0.25, 0, 0.5], ["Sn", "2a", 0, 0, 0]]}}, "values": {"volume_Å3_per_atom": 18.66, "density_g_per_cm3": 8.84, "formation_energy_eV_per_atom": -0.226, "cohesive_energy_eV_per_atom": 5.83, "band_gap_eV": 0.0, "magnetic_order": "ferromagnetic", "net_spin_moment_μB_per_formula_unit": 0.52, "largest_atomic_spin_moment_μB": 0.1}, "measured": ["Measured at an unlisted temperature: a = 5.289 Å (Transactions of the Metallurgical Society of AIME 230, 1494, 1964; COD 1523423). The relaxed volume is 0.8% larger."], "notes_on_the_results": {"notes": ["Relaxed Nb₃Sn: space group Pm-3n, 8 atoms in the primitive cell, 18.66 Å³ per atom, 8.84 g/cm³", "Neighbours: Nb has 10 Nb (2 at 2.65 and 8 at 3.25 Å) and 4 Sn at 2.97 Å. Sn has 12 Nb at 2.97 Å [icosahedron].", "Formation energy: −0.226 eV per atom, from bcc Nb (space group Im-3m) and grey Sn (space group Fd-3m).", "Cohesive energy: 5.83 eV per atom, from free atoms. The elements' own are Nb 6.40, Sn 3.22. These all leave out spin–orbit coupling, which usually lowers a free atom's energy more than a bound one's, and so would probably lower the crystal's cohesive energy by up to about 0.14 eV per atom.", "Magnetism: undecided, since the lowest states are too close to rank with confidence. One has no moments, and the results here are for another, which is ferromagnetic, with a net moment of 0.52 μB per formula unit (μ₀M = 0.081 T). The moments within atomic spheres, whose radii are about 0.4 of each atom's shortest bond and so grow with it, are Nb 0.10 μB. DFT often gives a metal weak moments that the real one lacks, so these may not be real.", "This is the lowest state found from seven collinear starts. On the structure relaxed from parallel spins, rougher runs with fewer k-points give the states these energies in meV per Nb: parallel, −1.5; no moments, 0. With the full k-points, and relaxed only where that promised a gain, the best other state lies 2.0 meV per Nb higher.", "Band gap (r²SCAN): none, so it is a metal. The density of states at the Fermi level, averaged over about 0.1 eV, is 1.39 per eV per atom. Its spin polarisation is 18%, in favour of the minority spin."]}, "run_times": {"this_calculation": ["The learned potential PET-MAD, first guess at the structure, which DFT may not use (8 atoms): 15 s on 4 vCPUs (AMD EPYC).", "VASP, r²SCAN single point, 7 runs (8 atoms): from 82 s (32 k-points, spin-polarised, light settings) to 7.5 min (500 k-points, spin-polarised) on 4 vCPUs (AMD EPYC), summing to 29 min.", "VASP, r²SCAN single point, 3 runs (16 atoms, 128 k-points, spin-polarised, light settings): 6.7 to 8.3 min each on 16 vCPUs (AMD EPYC), summing to 22 min.", "The learned potential PET-OMat, finite-difference Hessian to precondition DFT's relaxation, 2 runs (8 atoms): 10 s each on 4 vCPUs (Intel Xeon).", "VASP, r²SCAN relaxation, 2 runs (8 atoms, 128 k-points, spin-polarised, 3 steps): 12 to 15 min each on 4 vCPUs (AMD EPYC).", "VASP, r²SCAN single point with band energies (8 atoms, 500 k-points, bands at 48 k-points, spin-polarised): 6.3 min on 16 vCPUs (AMD EPYC).", "Together these used 11 vCPU-hours."]}}